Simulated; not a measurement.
{"formula": "HgCd2Se3", "space_group": "Cc", "property": "point defect", "of": {"defect": "Cd on Hg's site"}, "method": {"name": "r²SCAN+rVV10 supercell at one k-point, searched from several starting structures in PBEsol, corrected for its size, and set against HSE06's band edges", "program": "VASP 6.6.1, with our DFT code for the band edges and the permittivity, and pydefect 0.10.1 for the correction", "known_error": "This sort of defect wasn't checked systematically, but donors' levels deeper than 0.1 eV were 0.4 eV from measured ones on average, and anion vacancies' 0.6 eV; formation energies were 0.5 eV off for Schottky and Frenkel pairs, nearly all in halides, and a like calculation of neutral oxygen vacancies was 0.8 eV off."}, "notes": ["An electron that might trap itself beside it wasn't sought. Only the nearest neighbours are listed, so longer bonds may be left out.", "The remaining notes are on the crystal's structure and ground state.", "With spin–orbit coupling a gap in r²SCAN+rVV10 is usually too narrow, so it needn't be nearer the real one than the gap without."], "caution": "Some of these results are doubtful; see the notes after them.", "values": {"host_band_gap_eV": 0.94, "stable_charges": [0], "transition_levels": [], "formation_energy_with_fermi_level_at_valence_band_top_eV": {"0": -0.06}, "formation_energy_with_fermi_level_in_mid_gap_eV": -0.06, "growth_for_these_energies": {"favours_the_defect": "most", "chemical_potentials_from_elements_at_0_K_eV": {"Cd": -1.45, "Hg": -0.51}, "in_equilibrium_with": ["the phases into which the crystal would decompose, in its place", "solid CdSe from the Materials Project"]}}, "structure": {"cell": {"a": 7.488, "b": 12.97, "c": 7.495, "beta": 109.52}, "sites": [["Hg", "4a", 0, 0.0839, 0], ["Cd", "4a", 0.0005, 0.25, 0.5007], ["Cd", "4a", 0.4986, 0.083, 0.5007], ["Se", "4a", 0.3732, 0.4159, 0.1234], ["Se", "4a", 0.3744, 0.2486, 0.627], ["Se", "4a", 0.3773, 0.0836, 0.127]], "relaxed_in": "r²SCAN+rVV10", "starting_structure": "a calculated one from the Alexandria database"}, "ground_state": {"method": "r²SCAN+rVV10", "program": "our DFT code", "energy_above_hull_meV_per_atom": 12, "magnetic_order": "none"}, "notes_on_the_results": {"notes": ["Charges from +2 to −2 were calculated, in a supercell of 48 atoms whose images lie 11.4 Å apart. There, at one mean-value k-point, away from Γ, VASP relaxed 14 defect structures with PBEsol, and then, with r²SCAN+rVV10, the best at each charge that the defect held. A relaxation stops, often at its first step in the second functional, once it is predicted to gain under 4 meV more in the first or 8 meV in the second, and that gain is counted. One that runs out of steps may have up to 50 meV left. The size correction (after Kumagai and Oba) uses a static permittivity of 12.6 to 13.7 by axis, from our DFT code's perturbation theory with r²SCAN. That functional gives this crystal a direct gap of only 0.48 eV, so the permittivity is a rough one, from a coarse k-mesh that avoids the points of high symmetry.", "Aligned by the mean electrostatic potential, HSE06's valence-band top lies 0.25 eV below r²SCAN+rVV10's, and its conduction-band bottom 0.26 eV above r²SCAN+rVV10's, whose gap is 0.42 eV with the supercell's settings. These values leave out spin–orbit coupling, which narrows the ground state's gap by 0.10 eV. Unless it is said below, a deep level stays put while those edges move, so its depth changes by that edge's shift.", "The defect is neutral at every Fermi level, with no level in the gap.", "At a charge of 0, it has 4 Se at 2.65 Å, where Hg had 4 Se at 2.66 Å.", "These energies put the crystal 12 meV per atom above its competing phases of other formulas, which is within the functional's error, so it is taken as level with them, which narrows the chemical potentials' range or fixes them.", "With the Fermi level at the valence-band top, the formation energy is 1.23 eV at a charge of +2. By these runs that charge is never stable, and in a larger cell the defect may not keep it.", "When neutral it costs about nothing, so it mixes freely with the host.", "The remaining notes are on the crystal's structure and ground state.", "In r²SCAN+rVV10, a gap as narrow as this crystal's is often half the real one, or less."]}, "run_times": {"this_property": ["Our DFT code, r²SCAN single point, 2 runs (12 atoms): 16 s (3×3×3 k-mesh) and 46 s (5×5×5 k-mesh) on 4 vCPUs (AMD EPYC).", "Our DFT code, r²SCAN single point with band energies (12 atoms, 84 k-points, bands at 136 k-points): 34 s on 16 vCPUs (AMD EPYC).", "Our DFT code, r²SCAN single point with band energies, 2 runs (12 atoms): 28 s (63 k-points, bands at 4 k-points) and 34 s (84 k-points, bands at 5 k-points) on 4 vCPUs (AMD EPYC).", "Our DFT code, HSE06 single point (12 atoms, 60 k-points): 2.1 min on 32 vCPUs (AMD EPYC).", "Our DFT code, r²SCAN DFPT permittivity and Born charges with their ground state (12 atoms, 3×3×3 k-mesh): 4.6 min on 16 vCPUs (AMD EPYC).", "Our DFT code, r²SCAN DFPT Γ-point phonons with their ground state (12 atoms, 3×3×3 k-mesh): 34 min on 16 vCPUs (AMD EPYC).", "pydefect, finite-size charge corrections, 13 runs: 2 to 3 s each on 4 vCPUs (AMD EPYC), summing to 32 s.", "Its runs, timed or not, include those on the perfect crystal, and any on an element, but not those behind its hull of competing phases."]}}